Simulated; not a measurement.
{"material": "amorphous Al₀.₇Ga₀.₃O₁.₅ on monolayer WSe₂", "family": "amorphous insulators on monolayer channels", "design": {"channel": "WSe2", "host": "Al", "guest": "Ga", "share": 0.3, "nitrogen": 0}, "what": "one cell of amorphous Al₀.₇Ga₀.₃O₁.₅", "formula": "Al35Ga15O75", "method": "Quenched from the melt with the learned potential PET-MAD, which also gave the vibrations, and relaxed with its cell in r²SCAN (our DFT code). The gap with vibrations is from one snapshot, so its difference from the gap at rest is noisy. A gap is at Γ. It passes over one filled level for every 20 anions, and up to as many empty ones that are spread over fewer than ten atoms. Our DFT code is version 0.2.0, and VASP is version 6.6.1, in our patched build r10. PET-MAD gives forces in two ways, as the gradient of its energy and by a quicker direct prediction, which needn't agree with it. This cell was quenched with the gradient, and the glasses in the method's own check against measurements with the direct forces. The optical permittivity is from r²SCAN in VASP.", "check_against_measurements": {"summary": "This method failed its check, against 20 barriers for holes by photoemission on MoS₂ and WS₂ of one or more layers. A change of insulator was 1.31 eV off (root mean square), where 0.5 was allowed and predicting no change gives 1.28. The values were 1.0 eV off, and the worst, one each of TiO₂ and ZnO, 2.5 eV. Three changes of channel on silica were 0.95 eV off, against 0.57. Six conduction edges by internal photoemission were from 0.4 eV too low to 1.4 eV too high. These figures are from before hydrogen was tethered to the anions in the melt. The channel's gap, which the barrier for electrons subtracts, is unchecked, as are the density, the permittivity and the bonds.", "properties": {}}, "caveats": ["By our own rule, a cell is partly crystallised if its cations' strongest Bragg peak is over half a perfect crystal's. Glassy ones have 0.15 to 0.4 of it, and some lie between.", "The hybrid's gaps of these glasses can miss those of real films by about 2 eV either way. Silica's is 9.9 eV against a measured 8.9 (Afanas'ev and Stesmans, 2000)."], "quench_ps": 13.8, "partly_crystallised": false, "density_g_cm3": 3.647, "optical_permittivity_zz": 2.887, "gap_ev": {"r2scan": 3.65, "hse06": 4.79, "dielectric_dependent_pbe0": 6.514, "dielectric_dependent_pbe0_with_vibrations": 6.054}, "cations": {"Al": {"anions_around": 4.571, "median_bond_angstrom": 1.812}, "Ga": {"anions_around": 4.533, "median_bond_angstrom": 1.9}}, "largest_force_left_ev_angstrom": 0.016, "structure_from_learned_potential": {"lattice_angstrom": [[11.344, 0.0, 0.0], [0.0, 11.344, 0.0], [0.0, 0.0, 11.344]], "sites_fractional": [["Ga", 0.4477, 0.5714, 0.8001], ["O", 0.0765, 0.1531, 0.4693], ["O", 0.7004, 0.2648, 0.008], ["O", 0.2488, 0.9011, 0.6884], ["O", 0.5215, 0.7532, 0.2509], ["O", 0.1361, 0.9324, 0.1119], ["O", 0.2162, 0.2176, 0.258], ["Ga", 0.9071, 0.7239, 0.3211], ["O", 0.0621, 0.1796, 0.1061], ["O", 0.953, 0.0917, 0.6909], ["O", 0.4305, 0.5118, 0.6433], ["O", 0.679, 0.0283, 0.014], ["O", 0.6557, 0.878, 0.8233], ["O", 0.3523, 0.4587, 0.8881], ["Al", 0.0634, 0.5451, 0.18], ["O", 0.5946, 0.6456, 0.8012], ["Al", 0.8085, 0.1489, 0.7273], ["Al", 0.8261, 0.5079, 0.1737], ["Ga", 0.047, 0.4909, 0.637], ["Ga", 0.7422, 0.9238, 0.4327], ["O", 0.4767, 0.0746, 0.6364], ["Al", 0.9352, 0.524, 0.9233], ["Ga", 0.9552, 0.2633, 0.206], ["Al", 0.4049, 0.7639, 0.3557], ["Al", 0.4428, 0.3308, 0.8559], ["Ga", 0.6253, 0.8771, 0.9793], ["Al", 0.319, 0.4009, 0.6465], ["O", 0.1568, 0.0196, 0.3178], ["O", 0.5354, 0.4273, 0.444], ["Al", 0.5567, 0.9914, 0.7537], ["Al", 0.8217, 0.318, 0.9235], ["Al", 0.4225, 0.2088, 0.0965], ["O", 0.5608, 0.4214, 0.8345], ["O", 0.9152, 0.691, 0.9262], ["Ga", 0.2205, 0.673, 0.6671], ["Ga", 0.4059, 0.35, 0.4042], ["Al", 0.9758, 0.4384, 0.394], ["O", 0.7614, 0.8072, 0.3188], ["O", 0.2549, 0.8759, 0.9263], ["O", 0.97, 0.7474, 0.1675], ["Al", 0.3278, 0.4907, 0.0379], ["O", 0.9008, 0.7148, 0.4862], ["Al", 0.6461, 0.7693, 0.6986], ["O", 0.0585, 0.7027, 0.6563], ["Ga", 0.7909, 0.6137, 0.5733], ["O", 0.4363, 0.9869, 0.8576], ["Al", 0.3548, 0.8558, 0.79], ["O", 0.8183, 0.3561, 0.1705], ["O", 0.3921, 0.628, 0.4288], ["O", 0.6979, 0.2161, 0.3331], ["Al", 0.2524, 0.9081, 0.533], ["Al", 0.2197, 0.3655, 0.2076], ["O", 0.491, 0.8505, 0.6872], ["Al", 0.0523, 0.1925, 0.6175], ["Al", 0.3323, 0.1554, 0.6305], ["O", 0.873, 0.1473, 0.9186], ["O", 0.8018, 0.2967, 0.7729], ["O", 0.2899, 0.0597, 0.5084], ["O", 0.0642, 0.3973, 0.2513], ["Al", 0.7133, 0.2359, 0.1687], ["O", 0.3235, 0.0841, 0.0915], ["O", 0.4728, 0.8676, 0.0464], ["Al", 0.6259, 0.1538, 0.9335], ["Al", 0.36, 0.968, 0.992], ["O", 0.1135, 0.066, 0.8962], ["O", 0.7854, 0.4767, 0.9217], ["O", 0.7912, 0.219, 0.5743], ["O", 0.978, 0.5491, 0.7755], ["Al", 0.6813, 0.5109, 0.8114], ["Al", 0.5121, 0.5597, 0.5159], ["O", 0.9212, 0.2875, 0.3693], ["O", 0.5946, 0.9953, 0.3927], ["O", 0.4032, 0.6192, 0.0597], ["O", 0.2072, 0.5057, 0.6742], ["O", 0.2942, 0.4402, 0.3247], ["Ga", 0.5142, 0.9477, 0.5356], ["O", 0.0825, 0.9287, 0.5506], ["O", 0.8686, 0.0322, 0.4191], ["Al", 0.9501, 0.7219, 0.7754], ["O", 0.2992, 0.2961, 0.529], ["Al", 0.0923, 0.9211, 0.9567], ["O", 0.5577, 0.1808, 0.1681], ["O", 0.3687, 0.2791, 0.7327], ["Ga", 0.1329, 0.8127, 0.2279], ["O", 0.7374, 0.4868, 0.6709], ["O", 0.0344, 0.8617, 0.8165], ["O", 0.9779, 0.3508, 0.938], ["Ga", 0.0972, 0.993, 0.7311], ["O", 0.6624, 0.1087, 0.7867], ["Al", 0.8315, 0.3651, 0.6337], ["O", 0.7048, 0.589, 0.1978], ["O", 0.1808, 0.1401, 0.6884], ["Al", 0.0305, 0.0049, 0.4185], ["O", 0.9482, 0.533, 0.0785], ["O", 0.335, 0.6962, 0.7788], ["Al", 0.8807, 0.7818, 0.0447], ["O", 0.3064, 0.7975, 0.2352], ["O", 0.1869, 0.4867, 0.0984], ["O", 0.1433, 0.6454, 0.2727], ["O", 0.2065, 0.7386, 0.5049], ["O", 0.8385, 0.1336, 0.1661], ["O", 0.3531, 0.346, 0.1081], ["O", 0.6277, 0.6612, 0.5517], ["O", 0.9992, 0.334, 0.6435], ["Al", 0.1761, 0.0817, 0.1707], ["Al", 0.0453, 0.7747, 0.5163], ["O", 0.8066, 0.7221, 0.7026], ["Al", 0.2253, 0.1487, 0.3991], ["Al", 0.8183, 0.1869, 0.4263], ["O", 0.4133, 0.1953, 0.3595], ["Al", 0.8362, 0.0501, 0.0351], ["O", 0.031, 0.8409, 0.3618], ["O", 0.9252, 0.9265, 0.0132], ["O", 0.8821, 0.4745, 0.5212], ["Ga", 0.23, 0.5774, 0.3969], ["O", 0.3926, 0.8703, 0.4625], ["O", 0.6744, 0.9005, 0.5804], ["Ga", 0.0312, 0.196, 0.9426], ["Ga", 0.5568, 0.1379, 0.3294], ["Al", 0.6699, 0.7323, 0.2157], ["O", 0.0986, 0.5062, 0.4725], ["O", 0.92, 0.5548, 0.2964], ["Al", 0.4153, 0.7492, 0.1302], ["O", 0.4782, 0.2095, 0.9473], ["O", 0.7237, 0.793, 0.0776]]}, "structure_after_r2scan": {"lattice_angstrom": [[11.112, 0.126, 0.209], [0.126, 11.192, -0.052], [0.209, -0.052, 11.685]], "sites_fractional": [["Ga", 0.4449, 0.5705, 0.7997], ["O", 0.0816, 0.1554, 0.4673], ["O", 0.7017, 0.2655, 0.0081], ["O", 0.245, 0.8975, 0.6867], ["O", 0.5227, 0.7613, 0.2522], ["O", 0.1422, 0.9329, 0.1114], ["O", 0.2146, 0.2182, 0.2566], ["Ga", 0.9121, 0.7238, 0.3235], ["O", 0.0664, 0.1827, 0.1052], ["O", 0.9491, 0.0897, 0.6855], ["O", 0.4394, 0.5107, 0.6466], ["O", 0.683, 0.0273, 0.0075], ["O", 0.6528, 0.877, 0.824], ["O", 0.3484, 0.4618, 0.8933], ["Al", 0.0569, 0.5563, 0.1815], ["O", 0.5915, 0.6463, 0.8068], ["Al", 0.7987, 0.1476, 0.7102], ["Al", 0.8214, 0.5068, 0.1734], ["Ga", 0.05, 0.491, 0.6378], ["Ga", 0.7451, 0.9226, 0.4328], ["O", 0.4751, 0.0739, 0.6395], ["Al", 0.9394, 0.5214, 0.924], ["Ga", 0.9553, 0.2636, 0.2071], ["Al", 0.4054, 0.7611, 0.3594], ["Al", 0.4397, 0.3292, 0.8564], ["Ga", 0.6298, 0.8742, 0.9773], ["Al", 0.327, 0.4023, 0.6493], ["O", 0.1635, 0.017, 0.3148], ["O", 0.5399, 0.4225, 0.4467], ["Al", 0.5524, 0.9914, 0.7554], ["Al", 0.8264, 0.3131, 0.9167], ["Al", 0.4232, 0.2082, 0.0931], ["O", 0.5616, 0.4162, 0.8321], ["O", 0.9183, 0.69, 0.9265], ["Ga", 0.2189, 0.6795, 0.6631], ["Ga", 0.4071, 0.3511, 0.4068], ["Al", 0.969, 0.439, 0.3917], ["O", 0.7641, 0.8077, 0.316], ["O", 0.2537, 0.8673, 0.9253], ["O", 0.981, 0.7387, 0.1654], ["Al", 0.3309, 0.4951, 0.0412], ["O", 0.8988, 0.7172, 0.4852], ["Al", 0.6446, 0.7667, 0.7033], ["O", 0.0536, 0.7075, 0.653], ["Ga", 0.7918, 0.6139, 0.5741], ["O", 0.4278, 0.986, 0.856], ["Al", 0.3509, 0.8548, 0.7884], ["O", 0.8153, 0.354, 0.1725], ["O", 0.3964, 0.623, 0.429], ["O", 0.6904, 0.2158, 0.3299], ["Al", 0.251, 0.9106, 0.5353], ["Al", 0.22, 0.3704, 0.2114], ["O", 0.4922, 0.8493, 0.6892], ["Al", 0.0512, 0.1912, 0.612], ["Al", 0.3312, 0.1583, 0.6289], ["O", 0.8829, 0.1495, 0.9275], ["O", 0.8029, 0.2909, 0.7698], ["O", 0.293, 0.0611, 0.5079], ["O", 0.0607, 0.4022, 0.2512], ["Al", 0.7112, 0.2345, 0.1663], ["O", 0.3241, 0.0841, 0.0877], ["O", 0.4726, 0.8681, 0.0463], ["Al", 0.6314, 0.1548, 0.9312], ["Al", 0.3556, 0.9635, 0.99], ["O", 0.1208, 0.0636, 0.8954], ["O", 0.7869, 0.4743, 0.9201], ["O", 0.7822, 0.221, 0.5699], ["O", 0.9842, 0.5503, 0.7772], ["Al", 0.6816, 0.5101, 0.8171], ["Al", 0.5155, 0.5584, 0.5174], ["O", 0.9188, 0.2848, 0.3654], ["O", 0.5936, 0.9926, 0.395], ["O", 0.41, 0.6212, 0.0645], ["O", 0.2108, 0.5099, 0.6657], ["O", 0.2924, 0.438, 0.3293], ["Ga", 0.5155, 0.9457, 0.5392], ["O", 0.0828, 0.9305, 0.5437], ["O", 0.8676, 0.0362, 0.4182], ["Al", 0.9491, 0.722, 0.7771], ["O", 0.3078, 0.2997, 0.5365], ["Al", 0.0945, 0.9185, 0.9577], ["O", 0.5554, 0.1767, 0.1675], ["O", 0.3647, 0.2797, 0.7375], ["Ga", 0.136, 0.817, 0.2306], ["O", 0.7437, 0.4918, 0.6805], ["O", 0.0324, 0.8632, 0.8189], ["O", 0.9853, 0.3528, 0.9287], ["Ga", 0.0931, 0.9961, 0.7375], ["O", 0.6605, 0.1073, 0.7856], ["Al", 0.8275, 0.3659, 0.631], ["O", 0.6949, 0.5889, 0.192], ["O", 0.1768, 0.1412, 0.6871], ["Al", 0.0326, 0.0083, 0.417], ["O", 0.9454, 0.5313, 0.0779], ["O", 0.3299, 0.6952, 0.7739], ["Al", 0.8884, 0.7761, 0.0483], ["O", 0.3066, 0.7961, 0.2429], ["O", 0.1886, 0.4972, 0.1063], ["O", 0.1365, 0.646, 0.2842], ["O", 0.2054, 0.7351, 0.5021], ["O", 0.8371, 0.1285, 0.1655], ["O", 0.3548, 0.3491, 0.1094], ["O", 0.6276, 0.6618, 0.5571], ["O", 0.9944, 0.3363, 0.6354], ["Al", 0.1783, 0.0829, 0.1714], ["Al", 0.0423, 0.7768, 0.5155], ["O", 0.8069, 0.7232, 0.7034], ["Al", 0.2355, 0.1453, 0.3925], ["Al", 0.809, 0.1911, 0.4227], ["O", 0.4058, 0.1931, 0.3594], ["Al", 0.84, 0.0495, 0.0357], ["O", 0.027, 0.8458, 0.3601], ["O", 0.933, 0.9225, 0.0185], ["O", 0.8618, 0.4682, 0.5091], ["Ga", 0.225, 0.5777, 0.4011], ["O", 0.3956, 0.864, 0.4699], ["O", 0.6784, 0.9039, 0.5794], ["Ga", 0.0406, 0.1981, 0.947], ["Ga", 0.5528, 0.1305, 0.3236], ["Al", 0.6731, 0.7364, 0.2149], ["O", 0.088, 0.5059, 0.4747], ["O", 0.9103, 0.5566, 0.2944], ["Al", 0.42, 0.7516, 0.1361], ["O", 0.479, 0.2091, 0.9469], ["O", 0.7281, 0.7952, 0.0795]]}, "run_times": ["r²SCAN and HSE06 on the channel in our DFT code, 2 runs (3 to 12 atoms): 24 to 45 s each on 16 vCPUs (AMD EPYC, Intel Xeon).", "melt and quench of the film with PET-MAD, 16 runs (162 atoms): 1,930 to 3,237 s each on 4 vCPUs (AMD EPYC).", "relaxation of the sheet on the film with PET-MAD and D3, 16 runs (198 atoms): 364 to 980 s each on 4 vCPUs (AMD EPYC).", "r²SCAN+rVV10 relaxation of the stack in our DFT code, 16 runs (198 atoms): 70 to 210 s each on 16 vCPUs (AMD EPYC, Intel Xeon).", "melt, quench and vibrations of the glass with PET-MAD, on its energy's gradient, 6 runs (125 atoms): 5,572 to 5,765 s each on 4 vCPUs (AMD EPYC).", "r²SCAN relaxation of the glass in our DFT code, 6 runs (125 atoms): 160 to 303 s each on 16 vCPUs (AMD EPYC, Intel Xeon).", "levels of the glass in our DFT code, once with HSE06 and twice with dielectric-dependent PBE0, 6 runs (125 atoms): 225 to 389 s each on 16 vCPUs (AMD EPYC, Intel Xeon)."]}